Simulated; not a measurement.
{"formula": "SrPd", "space_group": "Cmcm", "property": "Seebeck coefficient against doping and temperature", "of": {"carriers": "electrons"}, "method": {"name": "Boltzmann equation at a constant relaxation time, on r²SCAN's bands with spin–orbit coupling", "program": "The DFT code and BoltzTraP2 26.3.1", "known_error": "In our tests on six undoped semimetals at 300 K, it had the wrong sign in four, and missed the measured coefficients by 9 to 177 μV/K. In later tests with the DFT code on ScAs and WSi₂, whose bands overlap by over 1 eV, it had the right signs, and missed their small coefficients by up to 7 μV/K. Our only test on a doped crystal whose bands overlap by over 0.1 eV in r²SCAN was Cu₃SbSe₄, which is really a semiconductor, and there it missed measured coefficients by up to 340 μV/K."}, "notes": ["BoltzTraP2 interpolated the bands from 636 k-points that symmetry leaves distinct, and misses further points near the edges by about 7 meV.", "Each mass is that of one parabolic band with as many electrons and the same conductivity or Seebeck coefficient. Those are of the electrons alone, and count the undoped crystal's own among them.", "The values without an axis are for grains of all orientations side by side.", "While one sign of carrier conducts, the coefficient depends on how the relaxation time changes with energy, and not on its length. The second set of values has scattering in proportion to the density of states, which in doped crystals missed measurements by more, nearly always falling short, and sometimes had the wrong sign. Among undoped semimetals it had the measured sign in CoSi, NbP, NbAs, TaAs and ScAs, but on r²SCAN's bands not in Fe₂VAl.", "Doping only moves the Fermi level in the static crystal's bands, which is crude at 10²¹ per cm³. Phonon drag and polarons are left out, and whether the crystal can be so doped or so heated isn't calculated."], "caution": "Some of these results are doubtful; see the notes after them.", "structure": {"cell": {"a": 4.244, "b": 11.335, "c": 4.514}, "sites": [["Sr", "4c", 0, 0.139, 0.25], ["Pd", "4c", 0, 0.429, 0.25]], "relaxed_in": "r²SCAN", "starting_structure": "a calculated one from the Materials Project"}, "values": {"net_doping_per_cm3": [1e+18, 1e+19, 1e+20, 1e+21], "seebeck_coefficient_microvolt_per_K": {"300 K": [-2, -3, -11, -29], "600 K": [-14, -15, -21, -46], "900 K": [-19, -19, -24, -51]}, "seebeck_coefficient_with_scattering_by_density_of_states_microvolt_per_K": {"300 K": [-44, -45, -48, -28], "600 K": [-60, -61, -63, -42], "900 K": [-63, -63, -63, -47]}, "seebeck_coefficient_by_axis_microvolt_per_K": {"a": {"300 K": [-10, -10, -11, -21], "600 K": [-23, -23, -25, -39], "900 K": [-34, -35, -37, -52]}, "b": {"300 K": [7, 7, 0, -31], "600 K": [-2, -3, -10, -49], "900 K": [-12, -12, -17, -53]}, "c": {"300 K": [-4, -5, -20, -32], "600 K": [-16, -17, -26, -49], "900 K": [-15, -16, -22, -49]}}, "conductivity_over_relaxation_time_1e18_per_ohm_m_s": {"300 K": [69, 69, 70, 130], "600 K": [88, 88, 89, 130], "900 K": [110, 110, 110, 140]}, "conductivity_over_relaxation_time_by_axis_1e18_per_ohm_m_s": {"a": {"300 K": [65, 65, 66, 89], "600 K": [70, 70, 71, 93], "900 K": [77, 77, 78, 99]}, "b": {"300 K": [63, 62, 62, 100], "600 K": [76, 76, 77, 110], "900 K": [92, 92, 92, 120]}, "c": {"300 K": [80, 80, 82, 200], "600 K": [120, 120, 120, 190], "900 K": [150, 150, 150, 200]}}, "undoped_seebeck_coefficient_microvolt_per_K": {"300 K": -2, "600 K": -14, "900 K": -19}, "undoped_seebeck_coefficient_with_scattering_by_density_of_states_microvolt_per_K": {"300 K": -44, "600 K": -60, "900 K": -63}, "undoped_seebeck_coefficient_by_axis_microvolt_per_K": {"a": {"300 K": -10, "600 K": -23, "900 K": -34}, "b": {"300 K": 7, "600 K": -2, "900 K": -12}, "c": {"300 K": -4, "600 K": -16, "900 K": -15}}, "undoped_conductivity_over_relaxation_time_1e18_per_ohm_m_s": {"300 K": 69, "600 K": 88, "900 K": 110}, "undoped_conductivity_over_relaxation_time_by_axis_1e18_per_ohm_m_s": {"a": {"300 K": 65, "600 K": 70, "900 K": 77}, "b": {"300 K": 63, "600 K": 76, "900 K": 92}, "c": {"300 K": 80, "600 K": 120, "900 K": 150}}, "undoped_carriers_of_each_sign_per_cm3": {"300 K": 2.7e+20, "600 K": 3.9e+20, "900 K": 5.4e+20}, "fermi_level_above_the_conduction_band_bottom_eV": {"300 K": [0.27, 0.27, 0.28, 0.41], "600 K": [0.28, 0.28, 0.29, 0.41], "900 K": [0.3, 0.3, 0.31, 0.42]}, "conductivity_mass_in_electron_masses": {"300 K": [0.16, 0.16, 0.16, 0.22], "600 K": [0.18, 0.18, 0.19, 0.23], "900 K": [0.21, 0.21, 0.22, 0.25]}, "seebeck_mass_in_electron_masses": {"300 K": [0.99, 1.0, 1.0, 1.0], "600 K": [1.0, 1.0, 1.0, 1.0], "900 K": [1.0, 1.0, 1.0, 0.98]}, "highest_power_factor_over_relaxation_time_1e10_W_per_m_K2_s": {"300 K": 15, "600 K": 28, "900 K": 36}, "doping_at_that_power_factor_per_cm3": {"300 K": 7e+20, "600 K": 1e+21, "900 K": 1e+21}, "seebeck_coefficient_at_that_power_factor_microvolt_per_K": {"300 K": -39, "600 K": -46, "900 K": -51}, "overlap_of_these_bands_eV": 0.35}, "ground_state": {"method": "r²SCAN", "program": "dft", "energy_above_hull_meV_per_atom": 0, "magnetic_order": "none"}, "notes_on_the_results": {"notes": ["The undoped crystal's own electrons and holes change the coefficient by 10 μV/K or more up to 10²⁰ per cm³ at 300 K, up to 10²¹ at 600 K and up to 10²¹ at 900 K, and the second set's often at heavier doping and lower temperature too. Those values hang on the overlap, and on giving electrons and holes the same relaxation time.", "The bands have an overlap of 0.35 eV, against an overlap of 0.46 eV without spin–orbit coupling. A narrow gap or an overlap can change much with the method, and these results with it.", "Within 0.3 eV of their bottom, the conduction bands have minima at a point near k = (0.42, 1, 0) (2 valleys) and at a point near k = (0.22, 0.97, 0.4) (4 valleys, 0.18 eV higher). Here k is in the reciprocal axes of the conventional cell. Valleys with a barrier of under 15 meV between them count as one.", "If the real crystal has a gap, even HSE06 may leave it too narrow or closed, since the structure was relaxed without one, which can move the bonds that set it.", "The undoped values hang on the overlap, and the coefficient above all on the assumption that electrons and holes have the same relaxation time.", "The highest power factor is sought among the dopings of 10¹⁷ to 10²¹ per cm³ that give the coefficient the carriers' own sign, and leave the Fermi level within 0.5 eV of the overlap. At 600 and 900 K it is still rising at one of those limits. At 300, 600 and 900 K its coefficient is under 100 μV/K in size, so the carriers' own conduction of heat would leave a poor thermoelectric."]}, "run_times": {"this_property": ["r²SCAN+SOC single point with band energies, 4 runs (4 atoms, 480 k-points): from 12 s (bands at 32 k-points) to 26 s (bands at 268 k-points) on 16 vCPUs (AMD EPYC), summing to 71 s.", "BoltzTraP2, band interpolation and Boltzmann transport (4 atoms, 5 bands, 636 irreducible k-points): 40 s on 4 vCPUs (Intel Xeon).", "BoltzTraP2, band interpolation and search for valleys (4 atoms, 5 bands, 636 irreducible k-points): 34 s on 4 vCPUs (Intel Xeon).", "Together these used 24 vCPU-minutes."]}}